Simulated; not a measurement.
{"property": "formation energy and charge levels of a defect in a 2D semiconductor or insulator", "host": "monolayer h-BN (honeycomb)", "formula": "BN", "defect": "In on a site of N", "symbol": "In_N", "series": ["Atoms on a site of N, in monolayer h-BN, with what is put in changing", "Monolayers with In on the site of an anion, with the host changing"], "method": "Plane-wave PAW DFT in our DFT code, on a free-standing monolayer that repeats only in its plane, with no symmetry and no vibrations. r²SCAN+rVV10 made 74 rough relaxations in a cell of 50 sites at one k-point, from different sites, remade bonds, random moves and net spins, and from the lowest neutral shapes among 120 relaxations in the learned potential PET-MAD and in another. r²SCAN+rVV10 relaxed the lowest few at each charge in the main cell of 162 sites at Γ, and HSE06, which has no dispersion here, relaxed the lowest few of those, and each charge's shape at the next. r²SCAN+rVV10 also tried HSE06's lowest. rev-vdW-DF2 relaxed only r²SCAN+rVV10's lowest, or failing that HSE06's. Each of these three functionals has its own lattice, which is held. Forces were brought under 0.025 eV/Å. The charges from −2 to +2 were tried. The screened hybrid is a single point on HSE06's structure. It is r²SCAN with a share of exact exchange that follows the sheet's calculated screening, from 18% at short range to 100% at long range. Spin–orbit coupling is only in the values that name it, which are single points with any moment along the normal. Each listed charge's lowest state in the main cell was tested by our DFT code's search for lower electronic states. A charged cell is corrected to a lone defect by our own form of the dielectric-slab correction (after Komsa and others, Phys. Rev. X 4, 031044), with r²SCAN+rVV10's static polarisabilities and the far atoms' potentials.", "lab_check_and_known_error": "This kind missed its lab check for levels, sites and ionisation energies, and passed it for the type of doping. The levels were measured by tunnelling in Mo and W dichalcogenides on substrates, while these sheets are free, and are themselves uncertain by 0.1 to 0.35 eV. With spin–orbit shifts added, HSE06's one-electron levels missed 21 measured depths by 0.30 eV on average (14% of the gap, against a mark of 10%), mostly by being shallower, and ordered 87% of clearly different pairs rightly. Its charge transition levels missed 12 by 0.29 eV (15%), the screened hybrid's by 0.27 (14%), and both ordered only 55% rightly. HSE06 had the measured type of doping in 24 of 26 cases, and the site, shape or spin in 10 of 14, some of them measured on thicker crystals, and two hosts' ionisation energies missed by 3% on average. Before doubtful measurements were set aside those were 25 of 29, 10 of 15 and, for three hosts, 6%. No formation energy was checked against a measurement. In r²SCAN+rVV10, and mostly in Mo and W dichalcogenides, a cell about twice as large moved formation energies and levels by 0.02 eV on average (under 1% of the mean energy or gap), though a shallow carrier's can move by 0.2. In that functional VASP repeated 49 formation energies to 0.02 eV on average (0.7% of their mean size), and 99 levels to under 0.01 eV (0.3% of the gap). In 59 cases from across this kind, a search with three times the starts found an HSE06 state that was over 0.1 eV lower (4% of a typical gap) at 10 of 195 charges, by up to 0.85 eV, though at none in a Mo or W dichalcogenide.", "definitions": "A defect counts as named while its guests stay near their sites and no other atom leaves its own by most of a bond. Other defects of the same atoms, such as swaps, weren't searched in full. Charge transition levels are thermodynamic, between the lowest shapes and spins found at each charge, and include the weakly screened energy of charging a sheet in vacuum. Of the band gaps, only the screened hybrid's and G₀W₀'s have that energy too, so a level just beyond another method's edge (a negative depth) can be inside a free sheet's gap. The screened hybrid's depths can be a few tenths of an eV too large, as its gap is mostly wider than G₀W₀'s and lacks spin–orbit coupling. A substrate or a dielectric would narrow the gap, and make donors and acceptors shallower. A carrier spreads over the cell if its mean weight on the outer half of the atoms is over 60% of that on all. A charge that is only such a carrier isn't counted, and a method that doesn't hold a charge has no value for its levels. A defect that is positive at mid-gap acts as a donor, and one that is negative as an acceptor, while a neutral one may still be a deep trap. There two charges are given where a level lies within 0.1 eV, and a neutral defect's spread carrier counts as given up. The screening length is 2π times the in-plane polarisability. One-electron levels are Kohn–Sham eigenvalues above that method's valence band, aligned by the far atoms with no charge correction. They're among the ten bands on either side of the last filled one, less those that spread over the cell. Without spin or spin–orbit coupling each holds two electrons. HSE06's solid reservoirs have r²SCAN+rVV10's cells, which are scaled to its own minimum unless they hold layers, chains or molecules. In a limit that is rich in one of the host's elements, the monolayer sets the other's, and no further compound is considered. A method in which the monolayer is unstable against its elements has no such limits. Heights count from the bent sheet, and nearest atoms are in Å from the defect's middle, with z along the normal. Moments are Hirshfeld's. A small v is a vacancy.", "notes": ["The bottom of this sheet's conduction band is a weakly bound state near the vacuum level, so depths from it are less sure.", "In_N(-1) bends or strains the whole cell, so its energy depends on the cell's size.", "At the charge +2 the atoms ended in HSE06 as another defect than when neutral, or didn't settle, so the levels and the stable charges leave it out.", "At the charge -2, HSE06 didn't hold a further electron at the defect."], "host_values": {"lattice_constants_Å": {"HSE06": [2.495], "r²SCAN+rVV10": [2.499], "rev-vdW-DF2": [2.509]}, "bonds_in_HSE06_Å": {"B–N": [1.44]}, "band_gap_eV": {"HSE06": 5.67, "screened hybrid": 7.72, "r²SCAN+rVV10": 5.21, "rev-vdW-DF2": 4.36, "r²SCAN+rVV10 with spin–orbit coupling": 5.21, "G₀W₀ from r²SCAN, on HSE06's structure": 7.34}, "valence_band_from_the_vacuum_eV": {"HSE06": -6.57, "screened hybrid": -7.85, "r²SCAN+rVV10": -6.04, "rev-vdW-DF2": -5.97, "r²SCAN+rVV10 with spin–orbit coupling": -6.04}, "static_screening_length_in_r²SCAN+rVV10_Å": 8.6, "formation_energy_eV_per_formula_unit": {"HSE06": -2.67, "r²SCAN+rVV10": -2.69, "rev-vdW-DF2": -2.55}}, "formation_energy_when_neutral_eV": {"from solid In (I4/mmm) and N₂ gas": {"HSE06": 8.7, "r²SCAN+rVV10": 8.81, "rev-vdW-DF2": 8.26}, "on the two limits": "They are lower bounds, since a guest's own compounds with the host's elements may form first, which can raise them by several eV.", "B-rich, with In from solid In (I4/mmm)": {"HSE06": 6.03, "r²SCAN+rVV10": 6.13, "rev-vdW-DF2": 5.71}, "N-rich, with In from solid In (I4/mmm)": {"HSE06": 8.7, "r²SCAN+rVV10": 8.81, "rev-vdW-DF2": 8.26}}, "charge_with_the_Fermi_level_at_mid_gap": {"HSE06": "0", "screened hybrid": "0", "r²SCAN+rVV10": "0", "rev-vdW-DF2": "0"}, "charges_stable_within_the_gap": {"HSE06": [1, 0, -1], "screened hybrid": [1, 0, -1]}, "charge_transition_levels": [{"transition": "(+1/0)", "from_the_vacuum_eV": {"HSE06": -4.86, "screened hybrid": -4.85, "r²SCAN+rVV10": -4.79, "rev-vdW-DF2": -5.03, "r²SCAN+rVV10 with spin–orbit coupling": -4.8}, "above_the_valence_band_eV": {"HSE06": 1.71, "screened hybrid": 2.99, "r²SCAN+rVV10": 1.25, "rev-vdW-DF2": 0.94, "r²SCAN+rVV10 with spin–orbit coupling": 1.24}, "below_the_conduction_band_eV": {"HSE06": 3.96, "screened hybrid": 4.73, "r²SCAN+rVV10": 3.95, "rev-vdW-DF2": 3.42, "r²SCAN+rVV10 with spin–orbit coupling": 3.96}}, {"transition": "(0/-1)", "from_the_vacuum_eV": {"HSE06": -1.72, "screened hybrid": -1.83, "r²SCAN+rVV10": -1.82, "rev-vdW-DF2": -1.96, "r²SCAN+rVV10 with spin–orbit coupling": -1.82}, "above_the_valence_band_eV": {"HSE06": 4.85, "screened hybrid": 6.01, "r²SCAN+rVV10": 4.22, "rev-vdW-DF2": 4.01, "r²SCAN+rVV10 with spin–orbit coupling": 4.22}, "below_the_conduction_band_eV": {"HSE06": 0.82, "screened hybrid": 1.71, "r²SCAN+rVV10": 0.98, "rev-vdW-DF2": 0.35, "r²SCAN+rVV10 with spin–orbit coupling": 0.98}}], "agreement_of_the_methods": "HSE06, r²SCAN+rVV10 and rev-vdW-DF2 agree on the sign of the formation energy from the elements, and span 0.55 eV, or 6% of the largest. HSE06, screened hybrid, r²SCAN+rVV10 and rev-vdW-DF2 agree on its charge at mid-gap. From the vacuum, the 4 functionals' (+1/0) levels span 0.24 eV, or 4% of HSE06's gap. From the vacuum, the 4 functionals' (0/-1) levels span 0.24 eV, or 4% of HSE06's gap.", "states": [{"charge": 1, "method": "HSE06", "net_spin_μB": 1, "structure": "One In lies 2.63 Å from the sheet's middle plane, in line with a site of N along the normal, with 1 B at 2.60 Å. A site of N is empty, and around it B–B is 2.28 and 2.61 (×2) Å, against 2.50 Å in the perfect sheet. The sheet bends by 0.3 Å across the cell.", "largest_moments_μB": ["In 0.37", "B 0.26", "B 0.07", "B 0.07", "N 0.05", "N 0.05"], "Bader_charges_e": ["In +0.59"], "one_electron_levels_in_the_gap_eV": {"HSE06": ["1.00: up, filled, 48% on B, 32% on In, 20% on N", "3.04: up, empty, 55% on In, 30% on B, 15% on N", "3.21: up, empty, 74% on In, 14% on B, 12% on N", "4.77: up, empty, 67% on B, 18% on In, 15% on N", "5.05: up, empty, 56% on B, 25% on In, 19% on N", "2.65: down, empty, 49% on B, 37% on In, 14% on N", "3.22: down, empty, 57% on In, 28% on B, 15% on N", "3.34: down, empty, 72% on In, 15% on B, 13% on N", "5.05: down, empty, 65% on B, 19% on In, 16% on N", "5.34: down, empty, 65% on B, 22% on N, 14% on In"], "r²SCAN+rVV10 with spin–orbit coupling": ["0.72: filled", "2.07: empty", "2.38: empty", "2.51: empty", "2.61: empty", "2.73: empty", "4.03: empty", "4.46: empty", "4.58: empty", "4.80: empty", "4.84: empty", "4.94: empty", "4.98: empty", "5.05: empty", "5.10: empty", "5.15 (×3): empty"]}, "charge_correction_eV": 0.95, "nearest_atoms": ["In 0.07 0.04 2.83", "B -0.14 -1.40 0.05", "B -1.28 0.58 0.04", "B 1.26 0.73 0.62", "N 1.12 -2.10 0.09", "N -1.26 2.03 0.09", "N -2.55 -0.06 0.06", "N -1.33 -2.17 0.07", "N 2.43 -0.03 0.37", "N 1.19 2.13 0.37", "B 2.42 -1.45 0.19", "B -0.05 2.83 0.18", "B -2.60 -1.50 0.05"]}, {"charge": 0, "method": "HSE06", "net_spin_μB": 0, "structure": "One In lies 2.67 Å from the sheet's middle plane, in line with a site of N along the normal, with 1 B at 2.49 Å. A site of N is empty, and around it B–B is 2.05 and 2.63 (×2) Å, against 2.50 Å in the perfect sheet. The sheet bends by 0.4 Å across the cell.", "Bader_charges_e": ["In +0.38"], "one_electron_levels_in_the_gap_eV": {"HSE06": ["2.29: filled, 47% on B, 40% on In, 13% on N", "4.18: empty, 44% on In, 39% on B, 17% on N", "4.57: empty, 73% on In, 14% on B, 13% on N", "5.59: empty, 50% on B, 27% on In, 23% on N"], "r²SCAN+rVV10 with spin–orbit coupling": ["1.97 (×2): filled", "3.48 (×2): empty", "3.83 (×2): empty", "5.06 (×2): empty"]}, "nearest_atoms": ["In 0.00 -0.01 2.84", "B -0.12 -1.25 -0.08", "B -1.15 0.53 -0.07", "B 1.30 0.76 0.86", "N 1.17 -2.01 -0.03", "N -1.16 2.02 -0.03", "N -2.48 -0.03 0.05", "N -1.27 -2.13 0.04", "N 2.50 0.03 0.47", "N 1.27 2.16 0.47", "B 2.46 -1.37 0.16", "B 0.04 2.83 0.16", "B -2.54 -1.46 0.06"]}, {"charge": -1, "method": "HSE06", "net_spin_μB": 1, "structure": "One In lies 2.50 Å along the normal and 0.11 Å sideways from a site of N, with 1 B at 2.40 Å. From it, that site's other neighbours are 2 B at 2.91 Å. Of the host's atoms, these have drawn together: B–B from 2.50 to 1.91 Å. The sheet bends by 0.6 Å across the cell.", "largest_moments_μB": ["In 0.29", "B 0.19", "B 0.19"], "Bader_charges_e": ["In +0.09"], "one_electron_levels_in_the_gap_eV": {"HSE06": ["0.43 (×2): up, filled, 60% on N, 24% on B, 16% on In", "3.35: up, filled, 49% on In, 41% on B, 10% on N", "4.07: up, filled, 55% on B, 26% on In, 19% on N", "5.62: up, empty, 53% on In, 25% on B, 22% on N", "0.01: down, filled, 82% on N, 18% on B", "0.47: down, filled, 85% on N, 15% on B", "0.64: down, filled, 38% on B, 38% on In, 24% on N", "3.47: down, filled, 49% on In, 41% on B, 10% on N", "5.25: down, empty, 55% on B, 28% on In, 17% on N"], "r²SCAN+rVV10 with spin–orbit coupling": ["0.04: filled", "0.39: filled", "0.45 (×2): filled", "0.56: filled", "3.10: filled", "3.20: filled", "3.61: filled", "4.52: empty", "4.91: empty", "5.04: empty"]}, "charge_correction_eV": 1.0, "nearest_atoms": ["In -0.05 -0.03 2.75", "B -0.12 -1.16 0.07", "B -1.08 0.49 0.07", "B 1.43 0.83 1.07", "N -1.10 2.03 0.16", "N 1.20 -1.96 0.16", "N -1.25 -2.11 -0.03", "N -2.46 -0.02 -0.04", "N 1.35 2.21 0.56", "N 2.58 0.08 0.57", "B 2.50 -1.33 0.31", "B 0.09 2.84 0.31", "B -2.51 -1.44 -0.08"]}], "run_times": ["r²SCAN+rVV10 single point in our DFT code (50 atoms): 9 s on 4 vCPUs (AMD EPYC).", "r²SCAN+rVV10 rough relaxations of the search, up to eight in turn, in our DFT code, 19 runs (50 atoms): 94 to 3,830 s each on 4 vCPUs (AMD EPYC, Intel Xeon).", "relaxations with a learned potential, and not DFT (50 atoms): 13 s on one shared H100.", "relaxations with the learned potential PET-MAD, and not DFT (50 atoms): 216 s on 16 vCPUs (AMD EPYC).", "r²SCAN+rVV10 single point in our DFT code, 6 runs (162 atoms): 27 to 107 s each on 16 vCPUs (AMD EPYC, Intel Xeon).", "r²SCAN+rVV10 relaxation in our DFT code, 15 runs (162 atoms): 40 to 2,835 s each on 16 vCPUs (AMD EPYC, Intel Xeon).", "HSE06 single point in our DFT code (162 atoms): 16 s on one H200.", "HSE06 relaxation in our DFT code, 11 runs (162 atoms): 17 to 55 s each on one H200.", "HSE06 relaxation in our DFT code, 3 runs (162 atoms): 294 to 510 s each on 16 vCPUs (AMD EPYC, Intel Xeon).", "HSE06 search for a lower electronic state in our DFT code, 5 runs (162 atoms): 24 to 113 s each on one H200.", "r²SCAN+rVV10 search for a lower electronic state in our DFT code, 5 runs (162 atoms): 138 to 1,178 s each on 16 vCPUs (AMD EPYC, Intel Xeon).", "screened hybrid single point in our DFT code (162 atoms): 33 s on one H200.", "screened hybrid single point with a search for a lower electronic state in our DFT code, 4 runs (162 atoms): 35 to 84 s each on one H200.", "rev-vdW-DF2 single point in our DFT code (162 atoms): 27 s on 16 vCPUs (AMD EPYC).", "rev-vdW-DF2 relaxation with a search for a lower electronic state in our DFT code, 4 runs (162 atoms): 93 to 363 s each on 16 vCPUs (AMD EPYC, Intel Xeon).", "r²SCAN+rVV10 spin–orbit single point in our DFT code (162 atoms): 14 s on one H200.", "r²SCAN+rVV10 spin–orbit single point with a search for a lower electronic state in our DFT code, 4 runs (162 atoms): 9 to 21 s each on one H200."]}